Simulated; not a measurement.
{"formula": "NaY(BH4)4", "space_group": "Cmcm", "property": "elastic stiffness", "method": {"name": "r²SCAN, from the stresses under small strains with the atoms relaxed, at 0 K", "program": "dft", "known_error": "In our tests of r²SCAN on semiconductors and insulators without moments, the bulk modulus was typically 6% from the measured one (167 crystals), and the shear modulus 4%, mostly too high (57)."}, "notes": ["The remaining notes are on the crystal's structure and ground state.", "The gap in r²SCAN is typically 20 to 30% too narrow, by our tests."], "caution": "Some of these results are doubtful; see the notes after them.", "values": {"bulk_modulus_GPa": null, "shear_modulus_GPa": null, "young_modulus_GPa": null, "poisson_ratio": null, "elastically_stable": null, "elastic_constants_GPa": null, "density_g_per_cm3": 1.23}, "structure": {"cell": {"a": 8.393, "b": 12.166, "c": 9.037}, "sites": [["Na", "4a", 0, 0, 0], ["Y", "4c", 0, 0.3496, 0.25], ["B", "8f", 0, 0.2316, 0.0286], ["B", "8g", 0.2424, 0.466, 0.25], ["H", "8f", 0, 0.1766, 0.5813], ["H", "8f", 0, 0.3296, 0.5046], ["H", "8g", 0.1374, 0.0197, 0.25], ["H", "8g", 0.2284, 0.867, 0.25], ["H", "16h", 0.1184, 0.2151, 0.1066], ["H", "16h", 0.1601, 0.4858, 0.1405]], "relaxed_in": "r²SCAN", "starting_structure": "a calculated one from the Materials Project"}, "ground_state": {"method": "r²SCAN", "program": "dft", "energy_above_hull_meV_per_atom": 15, "magnetic_order": "none"}, "notes_on_the_results": {"notes": ["A strain of about 1% moves atoms by up to 0.52 Å, too far for the stresses to be taken as linear in it, so there are no reliable elastic constants. The crystal is very soft along that motion, or unstable. Atoms of the site H4, counting that element's sites in the structure's order, move furthest, one of them roughly along c, under the strain ε₂ = −1%, ε₅ = +1.5% (x along a and y in the plane of a and b).", "A linear fit to the stresses all the same gives, in GPa, C₁₁ = 18.7, C₁₂ = 5.3, C₁₃ = 5.0, C₂₂ = 14.5, C₂₃ = 1.9, C₃₃ = 12.0, C₄₄ = 3.0, C₅₅ = 2.2, C₆₆ = −3.6 (atoms relaxed under strains of about 1%, x along a and y in the plane of a and b). By those the crystal would be mechanically unstable, but such a fit can't show that it is. These numbers may be far off, and don't count as results."]}, "run_times": {"this_property": ["r²SCAN relaxation in a fixed cell for the elastic constants, 6 runs (44 atoms, 48 k-points): from 13 s (7 steps) to 33 s (5 steps) on 16 vCPUs, summing to 2.4 min."]}}